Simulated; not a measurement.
{"formula": "Sc2MgMn", "space_group": "P4/mmm", "property": "orbital make-up of the electronic states", "method": {"name": "r²SCAN, with Löwdin's projections of the states", "program": "our DFT code", "known_error": "In our tests on 61 crystals, our DFT code and VASP agreed within 0.05 eV on a centre and 1 point on a share nine times in ten, but another choice of orbitals often changes a share by 10 to 60% of itself, and typically moves a centre by 0.1 eV, or by 0.3 for an early metal's d and 0.7 for a metal's p."}, "notes": ["Our DFT code projects the states on free atoms' orbitals, made orthogonal by Löwdin's method, and our own script averages over energy, so counts and shares are approximate.", "A shell's centre is the mean energy of the middle 80% of its filled states, over all its element's atoms, and its marks are the means around their 10% and 90% points. Its count includes its share of the bonds, so a formally empty shell has one too.", "Energies are from the Fermi level, and states are counted down to −12 eV, or −17 for Sc 3d. A shell may have gaps between its marks, so its centre is a mean and needn't be a level. Weight in a distant band can pull a mark far out, and the centre too.", "Densities of states are of both spins, and are converged to about 5%, except beside narrow peaks and in dips. Those at the Fermi level are averaged over about 0.1 eV, so beside a steep edge they take in its tail.", "The rest of the states lies in shells that aren't named, such as most elements' outer s, or in no orbital, as between the atoms. Most metals' empty p shells aren't projected on, so their neighbours' counts and shares take in part of that weight.", "The d shell of Sc is wide enough to take in part of the neighbours' states, so its weight in the filled states and at the Fermi level can be too high.", "The remaining notes are on the crystal's structure and ground state.", "r²SCAN can give a metal moments that are too large, or that the real one lacks, and can choose the wrong order."], "values": {"filled_shells": {"Sc 3d": {"electrons_per_atom": 2.0, "centre_eV": -1.2, "lower_mark_eV": -3.1, "upper_mark_eV": -0.2}, "Mn 3d": {"electrons_per_atom": 5.5, "centre_eV": -3.16, "lower_mark_eV": -3.7, "upper_mark_eV": -1.3}}, "states_at_the_fermi_level_per_eV_per_atom": 0.92, "mean_states_per_eV_per_atom_in_ranges_from_the_fermi_level": {"−1.5 to 0 eV": 0.82, "−0.3 to 0 eV": 0.93, "0 to 0.3 eV": 0.93, "0 to 1.5 eV": 1.03}, "shares_at_the_fermi_level_percent": {"Sc 3d": 60, "Mn 3d": 18, "the rest": 22}, "states_at_the_fermi_level_per_eV_per_atom_of_its_element": {"Sc 3d": 1.09, "Mn 3d": 0.67}}, "structure": {"cell": {"a": 3.429, "c": 7.288}, "sites": [["Sc", "2g", 0, 0, 0.2766], ["Mg", "1c", 0.5, 0.5, 0], ["Mn", "1d", 0.5, 0.5, 0.5]], "relaxed_in": "r²SCAN", "starting_structure": "a calculated one from the Alexandria database"}, "ground_state": {"method": "r²SCAN", "program": "our DFT code", "energy_above_hull_meV_per_atom": 3, "magnetic_order": "ferromagnetic"}, "notes_on_the_results": {"notes": ["Within 1.5 eV of the Fermi level the density of states, per eV and atom and averaged over about 0.1 eV, is highest (1.62) at the upper end of that range. Within 1.5 eV of the Fermi level it is lowest (0.54) at −1.10 eV."]}, "run_times": {"this_property": ["Our DFT code, r²SCAN single point with density of states (4 atoms, 500 k-points, 3,249-point k-mesh for the density of states, spin-polarised): 39 s on 4 vCPUs (AMD EPYC)."]}}